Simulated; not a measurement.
{"formula": "ZnSnF6", "space_group": "R-3", "property": "point defect", "of": {"defect": "Zn vacancy"}, "method": {"name": "r²SCAN supercell at one k-point, searched from several starting structures in PBEsol, corrected for its size, and set against HSE06's band edges", "program": "VASP 6.6.1, with our DFT code for the band edges and the permittivity, and pydefect 0.10.1 for the correction", "known_error": "This sort of defect wasn't checked systematically, but donors' levels deeper than 0.1 eV were 0.4 eV from measured ones on average, and anion vacancies' 0.6 eV, and localised holes were up to 0.8 eV too deep; formation energies were 0.5 eV off for Schottky and Frenkel pairs, nearly all in halides, and a like calculation of neutral oxygen vacancies was 0.8 eV off."}, "notes": ["Charges from +2 to −2 were calculated, in a supercell of 64 atoms whose images lie 10.3 Å apart. There, at one mean-value k-point, away from Γ, VASP relaxed 30 defect structures with PBEsol, and then, with r²SCAN, the best at each charge that the defect held. A relaxation stops, often at its first step in the second functional, once it is predicted to gain under 4 meV more in the first or 8 meV in the second, and that gain is counted. One that runs out of steps may have up to 50 meV left. The size correction (after Kumagai and Oba) uses a static permittivity of 5.7 to 6.4 by axis.", "The remaining notes are on the crystal's structure and ground state.", "The gap of a halide in r²SCAN is typically 25 to 35% too narrow, by our tests."], "caution": "Some of these results are doubtful; see the notes after them.", "structure": {"cell": {"a": 5.137, "c": 13.936}, "sites": [["Zn", "3a", 0, 0, 0], ["Sn", "3b", 0, 0, 0.5], ["F", "18f", 0.0037, 0.373, 0.2488]], "relaxed_in": "r²SCAN", "starting_structure": "a calculated one from the Materials Project"}, "values": {"host_band_gap_eV": 6.36, "stable_charges": [0, -1, -2], "transition_levels": [{"charges": "0/-1", "above_valence_band_eV": null, "below_conduction_band_eV": null}, {"charges": "-1/-2", "above_valence_band_eV": 2.97, "below_conduction_band_eV": 3.38, "kind": "hole localised at the defect"}], "formation_energy_with_fermi_level_at_valence_band_top_eV": {"0": 5.09, "-1": 5.4, "-2": 8.37}, "formation_energy_with_fermi_level_in_mid_gap_eV": 2.01, "growth_for_these_energies": {"favours_the_defect": "most", "chemical_potentials_from_elements_at_0_K_eV": {"Zn": -6.22}, "in_equilibrium_with": ["F₂ gas at 1000 K and 1 bar", "solid SnF₄ from the Materials Project"]}, "opposite_growth": {"chemical_potentials_from_elements_at_0_K_eV": {"Zn": -1.32}, "in_equilibrium_with": ["solid ZnF₂ from the Materials Project", "solid Sn₃F₈ from the Materials Project"], "adds_to_formation_energy_eV": 4.9}, "unpaired_electrons": {"0": 0, "-1": 1, "-2": 0}, "capture_of_a_carrier": {"charge_before": -1, "captures": "electron", "zero_phonon_line_eV": 3.38, "relaxation_energy_eV": 2.02, "mean_phonon_energy_meV": 42, "huang_rhys_factor": 47.7, "classical_barrier_to_nonradiative_capture_eV": 0.23, "emission_peak_if_radiative_eV": 1.36, "emission_width_at_300_K_eV": 0.84}}, "ground_state": {"method": "r²SCAN", "program": "our DFT code", "energy_above_hull_meV_per_atom": 0, "magnetic_order": "none"}, "notes_on_the_results": {"notes": ["Aligned by the mean electrostatic potential, HSE06's valence-band top lies 1.34 eV below r²SCAN's, and its conduction-band bottom 0.41 eV above r²SCAN's, whose gap is 4.61 eV with the supercell's settings. These values leave out spin–orbit coupling, which hardly changes the ground state's gap. Unless it is said below, a deep level stays put while those edges move, so its depth changes by that edge's shift.", "The level (0/−1) isn't settled, since if the localised hole comes out too deep, it comes out too near the valence band. The crossing (0/−2) doesn't depend on that, and lies 1.64 eV above the valence-band top. At the level (−1/−2) the hole is localised on a single F (one with 1 Sn neighbour). Its energy is taken from the orbital that it empties, in the distorted cell with that orbital filled, since r²SCAN would spread it out, and moves with the valence-band top from r²SCAN to HSE06.", "At a charge of −2, its 6 nearest F (at first 2.02 Å away) move about 0.15 Å outwards. At a charge of 0, one F atom nearby moves 1.0 Å towards the site, and then has 1 F at 1.42 Å, while one other F atom moves 0.5 Å towards the site. At a charge of −1 the defect has the localised hole. 95% of its orbital is on one F. The F's bond to Sn, of 1.91 Å, lengthens by 0.31 Å.", "At a charge of −1 the defect can capture an electron from the conduction-band bottom, which frees 3.38 eV. The atoms then move, by 4.3 amu^½ Å in mass-weighted distance, and give 2.02 eV to phonons, so the emission peaks at 1.36 eV. Of that relaxation, 0.60 eV is the correction for the cell's size, mostly for the ions' polarisation beyond it. The motion and its forces are only those within the cell. By the forces that set off that motion, the phonons' mean energy is 42 meV, and so the Huang–Rhys factor is 48. That makes the band 0.69 eV wide at half its height in the cold, and 0.84 eV at 300 K. The two states' parabolas cross 0.23 eV up, which is the classical barrier to capture without light. Any error in HSE06's gap passes into these energies. Stiff modes rule the phonons' mean energy, so the Huang–Rhys factor is a lower bound. The electron is taken from its band's edge, though by this method it first traps itself in this crystal, by 0.34 eV, which would lower the zero-phonon line by as much. In our tests in GaN, this method's emission peaks were 0.15 to 0.9 eV too low.", "At a charge of +2 at least one starting structure didn't settle, or rearranged the whole cell, and is left out. At a charge of 0 or above, the vacancy's holes can bond the anions around it in many ways. So further starting structures brought those anions together, or moved one towards the empty site. The most promising new structures, if any, were also relaxed in r²SCAN, and count where it finds them clearly lower. A still lower one isn't ruled out.", "By this method a hole also traps itself in the perfect crystal, by 1.14 eV, so no more than the rest of its depth binds it to the defect.", "These numbers aren't settled, and are only for information. Counted from the valence-band top, the runs put the level (0/−1) at 0.31 eV.", "F₂ is taken as no richer than at 1000 K and 1 bar, and all else is at 0 K. With the Fermi level less than 2.17 eV below the conduction-band bottom its energy is below zero, so it would form until it had pushed the Fermi level back.", "The size correction reaches 1.6 eV, so the energy at a charge of −2 is less sure. The charge −1 may not be stable, since its hole moves with a band edge that may lie far beyond HSE06's. Only the nearest neighbours are listed, so longer bonds may be left out. HSE06 often makes so wide a gap too narrow, by a few tenths of an eV or, in the widest, by over 2 eV, so levels may lie further from one edge or both than is given, and one just inside the true gap may be missed. The edges' error also passes into the formation energies of charged states, and of those with a shallow or localised carrier."]}, "run_times": {"this_property": ["Our DFT code, r²SCAN single point (8 atoms, 98 k-points): 6 s on 4 vCPUs (AMD EPYC).", "Our DFT code, HSE06 single point (8 atoms, 4×4×4 k-mesh): 11 s on 16 vCPUs (AMD EPYC).", "Our DFT code, r²SCAN single point with band energies (8 atoms, 6×6×6 k-mesh, bands at 4 k-points): 7 s on 4 vCPUs (AMD EPYC).", "Our DFT code, r²SCAN DFPT Γ-point phonons, permittivity and Born charges with their ground state (8 atoms, 98 k-points, further k-points of its own for the field's response): 11 s on 16 vCPUs (AMD EPYC).", "pydefect, finite-size charge corrections, 35 runs: 2 to 4 s each on 4 vCPUs, summing to 93 s.", "Its runs, timed or not, include those on the perfect crystal, and any on an element, but not those behind its hull of competing phases."]}}